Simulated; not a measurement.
{"formula": "Mg3MnH7", "space_group": "P6_3/mmc", "property": "refractive index and optical absorption", "method": {"name": "r²SCAN by independent particles, moved to HSE06's gap, without excitons, local fields, phonons or spin–orbit coupling", "program": "dft", "known_error": "In our tests on 54 crystals with direct gaps over 1.2 eV, it missed the refractive index measured below the gap by 3% on average, while Abbe numbers were about a quarter too high, and absorption near the edge was often only half the measured."}, "notes": ["The onsets share the error of HSE06's gap. In our tests on eight compounds of Cr, Fe, Co or Ni without moments, HSE06's gap was always wider than the measured one, by 0.5 to 2.3 eV, about as much as it lay above plain r²SCAN's.", "The remaining notes are on the crystal's structure and ground state.", "The gap in r²SCAN is typically 20 to 30% too narrow, by our tests."], "structure": {"cell": {"a": 4.646, "c": 10.197}, "sites": [["Mg", "2b", 0, 0, 0.25], ["Mg", "4f", "1/3", "2/3", 0.0655], ["Mn", "2a", 0, 0, 0], ["H", "2c", "1/3", "2/3", 0.25], ["H", "12k", 0.1633, 0.3266, 0.5932]], "relaxed_in": "r²SCAN", "starting_structure": "a calculated one from the Materials Project"}, "values": {"refractive_index_at_long_wavelengths": 2.05, "electronic_permittivity": 4.22, "refractive_index_at_589_nm": 2.12, "refractive_index_at_589_nm_by_polarisation": {"across c": 2.13, "along c": 2.09}, "birefringence_at_long_wavelengths": 0.026, "birefringence_at_589_nm": 0.033, "abbe_number": 23, "onset_of_direct_absorption_at_1_per_μm_eV": 3.64, "onset_above_band_gap_eV": 0.19, "onset_of_direct_absorption_at_10_per_μm_eV": 4.01, "direct_absorption_at_589_nm_per_μm": 0, "efficiency_of_an_ideal_solar_cell_0.5_μm_thick_by_direct_absorption_percent": 0.8}, "ground_state": {"method": "r²SCAN", "program": "dft", "energy_above_hull_meV_per_atom": 0, "magnetic_order": "none"}, "notes_on_the_results": {"notes": ["Every transition is moved up by 1.39 eV, which makes the least direct gap 3.49 eV, as in HSE06. The band gap in HSE06 is 3.46 eV, and without phonons nothing is absorbed between the two.", "The transition across r²SCAN's least direct gap, at M, is forbidden or nearly so: its Kane energy 2|p|²/m is under 0.01 eV. No transition at that point up to 3.0 eV higher has a mean Kane energy of 1 eV.", "The polarisations' onsets lie close together: their spread, from where one reaches 1 per μm to where all do, is 0.05 eV.", "Up to 10 eV, the mean ε₂, smoothed, has peaks of 1.2 at 4.1 eV, 5.5 at 7.0 eV and 12 at 8.7 eV."]}, "run_times": {"this_property": ["HSE06 single point with band energies (22 atoms, 75 k-points, bands at 4 k-points): 18 s on 16 vCPUs (AMD EPYC).", "r²SCAN single point with independent-particle optics, 2 runs (22 atoms, 108 k-points): 9 s (1 k-point for the optics, 39 empty bands) and 3.2 min (60 empty bands) on 4 vCPUs (AMD EPYC).", "Together these used 18 vCPU-minutes."]}}